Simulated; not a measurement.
{"formula": "Ag3NiF6", "space_group": "P2_1/c", "property": "Bader charges", "method": {"name": "r²SCAN+U (U = 2.4 eV on Ni), with Bader's analysis of the density", "program": "our DFT code", "known_error": "In our tests on over 100 crystals, our DFT code's and VASP's mean charges of an element differed by 0.01 e in the median, and by about 0.3 e at most, in perchlorates, where our DFT code's match a calculation with all the electrons."}, "notes": ["Sites are numbered by element in the order of the structure's list, and are given only where an element's atoms differ by 0.05 e or more.", "A Bader charge is not an oxidation state: in a salt it's usually smaller, and in an alloy it also counts how the atoms share the space.", "Our own script averages the atoms' charges, and gives any maximum of the density on a bond between two like atoms of a non-metal or metalloid to those atoms.", "The remaining notes are on the crystal's structure and ground state.", "r²SCAN+U can choose the wrong magnetic order, or give one to a crystal that really has none."], "caution": "The crystal's structure or ground state is in some doubt; see the notes after the results.", "structure": {"cell": {"a": 5.459, "b": 5.648, "c": 10.023, "beta": 120.05}, "sites": [["Ag", "2a", 0, 0, 0], ["Ag", "4e", 0.2683, 0.0537, 0.7561], ["Ni", "2d", 0.5, 0, 0.5], ["F", "4e", 0.1876, 0.0335, 0.287], ["F", "4e", 0.2623, 0.6966, 0.0581], ["F", "4e", 0.3697, 0.2089, 0.0604]], "relaxed_in": "r²SCAN+U (U = 2.4 eV on Ni)", "starting_structure": "a calculated one from the Alexandria database"}, "values": {"mean_charges_e": {"Ag": 0.94, "Ni": 1.51, "F": -0.72}, "charges_of_unlike_sites_e": {"Ag1": 1.2, "Ag2": 0.82}, "mean_basin_volumes_Å3": {"Ag": 17.3, "Ni": 8.4, "F": 12.3}}, "ground_state": {"method": "r²SCAN+U", "program": "our DFT code", "energy_above_hull_meV_per_atom": 12, "magnetic_order": "ferrimagnetic"}, "notes_on_the_results": {"notes": ["The remaining notes are on the crystal's structure and ground state.", "The crystal has moments on Ag, which has no U, and in our tests on such compounds so narrow a gap in r²SCAN+U was typically a seventh of HSE06's."]}, "run_times": {"this_property": ["Our DFT code, r²SCAN+U single point with Bader charges (20 atoms, 150 k-points, spin-polarised): 48 s on 16 vCPUs (AMD EPYC)."]}}